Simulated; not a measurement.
{"formula": "C18H14N4OS", "space_group": "P2_1", "property": "refractive index and optical absorption", "method": {"name": "r²SCAN+rVV10 by independent particles, moved to HSE06's gap, without excitons, local fields, phonons or spin–orbit coupling", "program": "dft", "known_error": "In our tests on three crystals of molecules or rare-gas atoms the refractive index was 6 to 9% too high, partly because their relaxed cells are denser than the measured ones."}, "notes": ["Local fields, which are strong in a molecule or a molecular ion, would lower the index most along its bonds, and can halve the birefringence, though they hardly changed a carbonate's.", "The onsets rest on HSE06's gap, which is too narrow in such crystals, and leave out excitons, which lower a real edge and so take back much of that error, or reverse it. In our two tests, that gap lay 0.3 and 0.4 eV above the measured edge of absorption.", "Coordinates of k are in the reciprocal axes of the conventional cell.", "The remaining notes are on the crystal's structure and ground state.", "In a crystal of molecules, the gap in r²SCAN+rVV10 was typically 35 to 45% narrower than by G₀W₀ in our tests."], "structure": {"cell": {"a": 7.966, "b": 10.164, "c": 9.803, "beta": 107.33}, "sites": [["C", "2a", 0.0097, 0, 0.2757], ["C", "2a", 0.0478, 0.6996, 0.2537], ["C", "2a", 0.1194, 0.3238, 0.0819], ["C", "2a", 0.1212, 0.6029, 0.7588], ["C", "2a", 0.1212, 0.6999, 0.6576], ["C", "2a", 0.1298, 0.4217, 0.9718], ["C", "2a", 0.1478, 0.4983, 0.3982], ["C", "2a", 0.1836, 0.6077, 0.3237], ["C", "2a", 0.2497, 0.6024, 0.8938], ["C", "2a", 0.2485, 0.7966, 0.6901], ["C", "2a", 0.2819, 0.4154, 0.47], ["C", "2a", 0.2854, 0.8256, 0.1999], ["C", "2a", 0.3335, 0.9494, 0.1396], ["C", "2a", 0.3584, 0.6324, 0.3236], ["C", "2a", 0.3811, 0.6994, 0.9231], ["C", "2a", 0.3789, 0.7956, 0.8227], ["C", "2a", 0.4544, 0.4395, 0.4678], ["C", "2a", 0.4927, 0.5467, 0.3963], ["H", "2a", -0.0032, 0.3351, 0.1096], ["H", "2a", 0.0141, 0.4827, 0.4], ["H", "2a", 0.0197, 0.6975, 0.5554], ["H", "2a", 0.1237, 0.2236, 0.0428], ["H", "2a", 0.2293, 0.3397, 0.1774], ["H", "2a", 0.2555, 0.3324, 0.53], ["H", "2a", 0.2462, 0.873, 0.6129], ["H", "2a", 0.2484, 0.9706, 0.032], ["H", "2a", 0.3267, 0.0327, 0.2085], ["H", "2a", 0.3741, 0.0679, 0.6042], ["H", "2a", 0.4686, 0.9395, 0.1374], ["H", "2a", 0.4409, 0.874, 0.4763], ["H", "2a", 0.4782, 0.8724, 0.8478], ["H", "2a", 0.481, 0.6981, 0.0261], ["O", "2a", 0.1218, 0.9818, 0.3898], ["N", "2a", 0.0005, 0.9159, 0.1589], ["N", "2a", 0.1101, 0.807, 0.1937], ["N", "2a", 0.2503, 0.511, 0.9985], ["N", "2a", 0.4044, 0.7401, 0.2581], ["S", "2a", 0.1638, 0.188, 0.7568]], "relaxed_in": "r²SCAN+rVV10", "starting_structure": "a measured one from the Crystallography Open Database"}, "values": {"refractive_index_at_long_wavelengths": 1.89, "electronic_permittivity": 3.56, "refractive_index_at_589_nm": 1.97, "refractive_index_at_589_nm_by_polarisation": {"at 4° from c": 1.81, "along b": 1.99, "nearly perpendicular to the bc plane": 2.11}, "birefringence_at_long_wavelengths": 0.235, "birefringence_at_589_nm": 0.302, "abbe_number": 12, "onset_of_direct_absorption_at_1_per_μm_eV": 3.45, "onset_above_band_gap_eV": 0.01, "onset_of_direct_absorption_at_10_per_μm_eV": 3.61, "direct_absorption_at_589_nm_per_μm": 0, "efficiency_of_an_ideal_solar_cell_0.5_μm_thick_by_direct_absorption_percent": 1.4}, "ground_state": {"method": "r²SCAN+rVV10", "program": "dft", "energy_above_hull_meV_per_atom": 223, "magnetic_order": "none"}, "notes_on_the_results": {"notes": ["Every transition is moved up by 0.77 eV, which makes the least direct gap 3.45 eV, as in HSE06. That is also its band gap, to within 0.02 eV.", "The transition across r²SCAN+rVV10's least direct gap, at the zone-boundary point k = (0.5, 0, −0.5), is forbidden or nearly so: its Kane energy 2|p|²/m is under 0.01 eV. The first transition at that point whose mean Kane energy is 1 eV or more lies 1.11 eV higher.", "Some polarisation reaches 1 per μm at 3.45 eV, and at 3.71 eV all of them do, a spread of 0.25 eV. The first polarisation lies nearly perpendicular to the bc plane and the last at 8° from c, 89° apart.", "Up to 10 eV, the mean ε₂, smoothed by 0.1 eV, has 6 peaks, of which the lowest in energy and the most prominent are 3.9 at 3.7 eV, 5.1 at 4.8 eV, 4.5 at 5.4 eV and 2.4 at 6.4 eV."]}, "run_times": {"this_property": ["HSE06 single point with band energies (76 atoms, 12 k-points, bands at 6 k-points): 58 s on 32 vCPUs (Intel Xeon).", "r²SCAN+rVV10 single point with independent-particle optics (76 atoms, 24 k-points, 301 bands, k·p interpolation between the k-points): 2.0 min on 16 vCPUs (Intel Xeon).", "r²SCAN+rVV10 single point with independent-particle optics (76 atoms, 24 k-points, 1 k-point for the optics, 106 empty bands): 27 s on 16 vCPUs (AMD EPYC).", "Together these used 71 vCPU-minutes."]}}